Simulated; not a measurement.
{"step": "Al(MeCp)(CH3)2* → Al(CH3)2* + (MeCp)*", "abbreviations": {"MeCp": "methylcyclopentadienyl, C6H7"}, "face": "Al₃Sc(111)", "about": "Part of a network of reactions for the thermal atomic layer deposition of Al3Sc on itself. The slab was cut from the crystal at rev-vdW-DF2's lattice (a = 4.094 Å), and is 7.3 Å thick, with its lowest 50% of atoms held and Al and Sc outermost. In rev-vdW-DF2 it had the lowest surface energy of 9 endings of 5 low-index faces that aren't polar, each in its smallest cell, at chemical potentials midway between those of the film's equilibria with its two neighbouring solids. In rev-vdW-DF2's tests of this slab with Cl, CO and an adatom, a finer k-mesh than the energies' moved an energy of adsorption by up to 0.03 eV (2.3%), a wider cell (where the site was the same) by 0.04 eV (2.8%), and more held layers by 0.11 eV (7.6%), where the percentages are of those energies' mean size.", "method": "Plane-wave PAW DFT in our DFT code. rev-vdW-DF2 made the structures and vibrations, from starts that learned potentials proposed, and r²SCAN+rVV10, optB88-vdW and RPBE are single points on those structures. optB88-vdW is close kin to rev-vdW-DF2, so their agreement shows little, and RPBE has no dispersion, so it binds large fragments too weakly. A star marks what is adsorbed. Each fragment is alone in its cell on a clean face, where a film that grows is crowded and rough. Energies are electronic, with no zero-point energy unless they say so. The slab is Al48Sc16, with its lowest 32 atoms held, in a cell of 1.16 nm² by 25 Å, with a dipole correction. Its k-mesh is 2×2 shifted for structures and 3×3 shifted for energies, which are extrapolated from a Gaussian smearing of 0.2 eV. Each energy had a search for lower electronic states. rev-vdW-DF2's also tested for a magnet, and the other methods have spin only where it found one. Wavenumbers are with the slab held still, so by the reduced mass the stretch of a bond to one of its atoms is too low, by up to about half where that atom is much the lighter. Reactants and products are each at their lowest found, and apart, from runs that aren't among those timed here. Free molecules and solids were relaxed in rev-vdW-DF2 too, in cells and meshes of their own, and each method has one cutoff for them and the slab. Atoms count as bonded within 1.22 times the sum of their covalent radii plus 0.1 Å, and hollows of different stacking aren't told apart.", "search": "The learned potential PET-MAD began 32 scans, and refined the lowest, which it also tried at 24 other places. Another learned potential climbed from 32 copies of the lowest tops. DFT tried 4 of the lowest paths, and a lower one may exist. Moves between sites and conformers are taken to be faster than the step. One calculator jumped between all these structures, which is the likely cause of any warning on its trajectory's energy.", "known_errors": ["Against 15 barriers of small molecules on Ru, Rh, Ir and NiAl, derived from measurements (three are those of functionals that match molecular beams, one of them RPBE), the mean absolute error was 0.41 eV (46% of the mean size) in rev-vdW-DF2, 0.50 (55%) in r²SCAN+rVV10, 0.35 (39%) in optB88-vdW and 0.16 (18%) in RPBE. On average rev-vdW-DF2 put the 7 from the gas 0.56 eV (77%) too low, the 5 splittings on the surface 0.29 eV (31%) too low and the 3 recombinations 0.28 eV (22%) too high. In rev-vdW-DF2, 29 differences between them of over 0.2 eV (0.87 on average) were 58% off, and 86% had the right sign. So rev-vdW-DF2 missed our pass mark (0.2 eV and 25%, with differences under 50% off and 85% right in sign). RPBE met it. Trends between faces are barely tested. No measured case had a halogen, a precursor or a large ligand, or was on Mo or a silicide.", "In all 26 whole reactions that were checked against tabulated enthalpies (of metal halides, carbonyls and RuO₄), all four methods put the way from the gaseous precursor to the film too far uphill, by a mean 1.6 to 1.9 eV a molecule (47% to 57% of the mean size). Their spread doesn't show this error, and how it's shared among the steps is unknown.", "A random 162 steps were searched again on PET-MAD alone, about three times as hard and from another seed. In rev-vdW-DF2 its top was over 0.1 eV lower (about 14% of a typical barrier) in 24, and that much higher in 11. Only 10 of the lower ones were converged saddles that lead to the products, and those were at most 0.5 eV lower.", "As a test of the program alone, VASP made r²SCAN+rVV10 single points on the same structures for 1099 steps of smaller fragments without spin. Its barriers differed from our DFT code's by a mean 0.004 eV (0.6% of their mean size), and by at most 0.03."], "outcome": "The top is a saddle that was converged on DFT's forces, with a negative curvature along its mode. DFT relaxations from its two sides gave the structures before and after it. Those could stop at 0.05 eV/Å, so either may be a shelf and no true minimum. The Al–C distance is already 2.84 Å in the minimum before this saddle, which is past what counts as a bond. DFT also followed that first stretch, and its top lies 0.04 eV lower in rev-vdW-DF2, though that is no converged saddle.", "top_above_the_reactants_eV": {"rev-vdW-DF2": 0.08, "r²SCAN+rVV10": 0.12, "optB88-vdW": 0.08, "RPBE": 0.03, "range": "0.09 eV, of values near zero (0.04 eV without RPBE)"}, "top_above_the_free_molecule_eV": {"rev-vdW-DF2": -1.46, "r²SCAN+rVV10": -1.41, "optB88-vdW": -1.52, "RPBE": 0.0, "range": "1.52 eV, 138% of their mean size (0.11 eV without RPBE)", "signs": "too near zero to tell"}, "reaction_energy_eV": {"rev-vdW-DF2": -0.93, "r²SCAN+rVV10": -0.93, "optB88-vdW": -0.86, "RPBE": -1.01, "range": "0.15 eV, 16% of their mean size (0.07 eV without RPBE)", "signs": "agree"}, "rates": {"about": "By transition-state theory, at kT/h over the highest in free energy of the top and the two sides, with no tunnelling, diffusion or count of equivalent paths. Where two fragments meet, a constant is per site, and is to be multiplied by both coverages. The adsorbate's atoms vibrate harmonically on a rigid slab, with imaginary modes and those under 50 cm⁻¹ raised to that, which understates the entropy of what is loosely bound.", "°C": [200, 300, 400], "forward": {"rev-vdW-DF2_zero_point_change_to_the_top_eV": 0.0, "rev-vdW-DF2_prefactor_over_the_top_at_300_°C_per_s": "5.3e+12", "log10_rate_constant_per_s": {"rev-vdW-DF2": [11.9, 12.0, 12.2], "r²SCAN+rVV10": [11.4, 11.7, 11.8], "optB88-vdW": [11.9, 12.1, 12.2], "RPBE": [12.5, 12.5, 12.6], "range": [1.1, 0.8, 0.8], "range_without_RPBE": [0.5, 0.4, 0.4]}}, "backward": {"rev-vdW-DF2_zero_point_change_to_the_top_eV": -0.04, "rev-vdW-DF2_prefactor_over_the_top_at_300_°C_per_s": "3.5e+12", "log10_rate_constant_per_s": {"rev-vdW-DF2": [2.2, 4.0, 5.3], "r²SCAN+rVV10": [1.7, 3.6, 5.0], "optB88-vdW": [2.9, 4.6, 5.8], "RPBE": [1.9, 3.8, 5.1], "range": [1.2, 1.0, 0.8], "range_without_RPBE": [1.2, 1.0, 0.8]}}, "from_the_gas": {"about": "Of an ideal gas that is trapped at every collision, and then either leaves or takes this step, on 15 sites a nm².", "collisions_per_site_and_s_at_10_Pa": [6900.0, 6300.0, 5800.0], "log10_chance_per_collision": {"rev-vdW-DF2": [0.0, 0.0, 0.0], "r²SCAN+rVV10": [0.0, 0.0, 0.0], "optB88-vdW": [0.0, 0.0, 0.0], "RPBE": [-6.4, -6.3, -6.2], "range": [6.4, 6.3, 6.2], "range_without_RPBE": [0.0, 0.0, 0.0]}}}, "in_rev-vdW-DF2": {"apart": {"Al(MeCp)(CH3)2*": "Al to 2 Al and 1 Sc; C to 1 Sc (×2); H to 1 Sc", "Al(CH3)2*": "Al to 2 Al and 1 Sc; C to 1 Sc", "(MeCp)*": "C to 1 Sc (×5)"}, "along_the_path": {"before": {"eV_against_the_top_on_the_structures_mesh": -0.04, "parting_Al1–C15_Å": 2.84, "bonded": "Al to 2 Al and 1 Sc; C to 1 Sc (×2); C to 1 Al"}, "top": {"eV_against_the_top_on_the_structures_mesh": 0.0, "parting_Al1–C15_Å": 3.22, "bonded": "Al to 2 Al and 1 Sc; C to 1 Sc (×2)"}, "after": {"eV_against_the_top_on_the_structures_mesh": -0.83, "parting_Al1–C15_Å": 3.83, "bonded": "Al to 2 Al and 1 Sc; C to 1 Sc (×6)"}}, "at_the_top": {"bonds_to_the_slab_Å": {"Al1–Al(s)": [2.66, 2.9], "Al1–Sc(s)": [2.82], "C2–Sc(s)": [2.77], "C19–Sc(s)": [2.4]}, "own_bonds_Å": {"Al1–C2": 2.01, "Al1–C6": 1.97, "C10–C14": 1.5, "C14–C15": 1.4, "C15–C17": 1.42, "C17–C19": 1.41, "C14–C21": 1.44, "C19–C21": 1.44}, "bader_charge_e": -0.77, "bader_charges_e": {"Al1": 1.34, "C2": -0.76, "C6": -0.71, "C10": 0.02, "C14": -0.06, "C15": -0.09, "C17": -0.1, "C19": -0.24, "C21": -0.21}, "work_function_eV": {"clean": 4.43, "with_it": 4.13}, "d_band_centre_of_the_bonded_atoms_when_clean_eV": 1.95, "largest_move_of_a_slab_atom_Å": 0.29, "wavenumbers_cm-1": "31i 39 59 74 92 109 119 125 132 135 149 160 173 192 210 247 273 325 533 578 581 588 601 621 630 650 668 703 734 783 814 838 913 958 996 998 1026 1050 1168 1200 1215 1218 1310 1344 1350 1358 1374 1390 1397 1405 1424 1434 1468 2828 2908 2927 2934 2955 2977 2984 2992 3014 3056 3070 3100 3135", "structure_Å": "Al1 0.00 0.00 2.11; C2 1.81 -0.63 2.70; H3 1.63 -1.53 3.31; H4 2.67 -0.90 2.04; H5 2.21 0.16 3.35; C6 -1.35 0.01 3.55; H7 -2.29 0.50 3.25; H8 -0.99 0.50 4.47; H9 -1.59 -1.04 3.79; C10 2.70 4.16 3.24; H11 3.21 3.21 3.05; H12 3.23 4.96 2.69; H13 2.80 4.39 4.31; C14 1.25 4.10 2.86; C15 0.38 3.03 3.13; H16 0.68 2.09 3.58; C17 -0.96 3.44 2.87; H18 -1.86 2.86 3.06; C19 -0.93 4.79 2.45; H20 -1.79 5.46 2.38; C21 0.44 5.19 2.39; H22 0.79 6.23 2.35; Sc(s) 1.68 -0.58 -0.07; Al(s) -1.26 -0.65 -0.14; Al(s) 0.28 1.92 -0.04; Sc(s) -1.18 4.44 0.09"}}, "notes": ["No barrier was sought between the gas and its adsorbed state."], "run_times": ["a search for a fragment's poses with the learned potential PET-MAD (86 atoms): 1,673 s on 16 vCPUs (AMD EPYC).", "a search for a step's saddles with the learned potential PET-MAD (86 atoms): 1,270 s on 16 vCPUs (AMD EPYC).", "rev-vdW-DF2 search for a saddle and its ends in our DFT code, with the learned potential PET-MAD choosing the steps, 3 runs (86 atoms): 165 to 1,399 s each on 16 vCPUs (AMD EPYC, Intel Xeon).", "rev-vdW-DF2 relaxation of a slab in our DFT code (64 atoms): 17 s on 16 vCPUs (AMD EPYC).", "rev-vdW-DF2 single point on a slab in our DFT code, with a search for lower electronic states, 3 runs (64 to 86 atoms): 14 to 303 s each on 16 vCPUs (AMD EPYC, Intel Xeon).", "r²SCAN+rVV10 single point on a slab in our DFT code, with a search for lower electronic states, 2 runs (64 to 86 atoms): 59 to 144 s each on 16 vCPUs (AMD EPYC).", "optB88-vdW single point on a slab in our DFT code, with a search for lower electronic states, 2 runs (64 to 86 atoms): 23 to 43 s each on 16 vCPUs (AMD EPYC).", "RPBE single point on a slab in our DFT code, with a search for lower electronic states, 2 runs (64 to 86 atoms): 12 to 30 s each on 16 vCPUs (AMD EPYC).", "searches for saddles and their ends with a learned potential, and not DFT (86 atoms): 11 s on one shared H100.", "rev-vdW-DF2 force constants of an adsorbate by finite differences in our DFT code, 4 runs (86 atoms): 365 to 537 s each on 16 vCPUs (AMD EPYC)."]}